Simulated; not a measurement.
{"formula": "Hf2O(PO4)2", "space_group": "C2/m", "property": "refractive index and optical absorption", "method": {"name": "r²SCAN by independent particles, moved to HSE06's gap, without excitons, local fields, phonons or spin–orbit coupling", "program": "dft", "known_error": "In our tests on 54 crystals with direct gaps over 1.2 eV, it missed the refractive index measured below the gap by 3% on average, while Abbe numbers were about a quarter too high, and absorption near the edge was often only half the measured."}, "notes": ["The onsets share the error of HSE06's gap. In our tests on 19 crystals other than halides to which it gave over 6 eV, HSE06 missed the measured gap, mostly an edge of absorption, by 0.65 eV on average, and was usually too narrow.", "Coordinates of k are in the reciprocal axes of the conventional cell.", "The remaining notes are on the crystal's structure and ground state.", "The gap in r²SCAN is typically 20 to 30% too narrow, by our tests."], "structure": {"cell": {"a": 13.692, "b": 6.59, "c": 10.075, "beta": 131.69}, "sites": [["Hf", "4i", 0.0571, 0, 0.4028], ["Hf", "4i", 0.3158, 0, 0.8649], ["P", "4i", 0.1698, 0, 0.0427], ["P", "4i", 0.4075, 0, 0.6639], ["O", "4i", 0.0327, 0, 0.8566], ["O", "4i", 0.1142, 0, 0.6565], ["O", "4i", 0.2667, 0, 0.5963], ["O", "4i", 0.2732, 0, 0.025], ["O", "4i", 0.4847, 0, 0.8668], ["O", "8j", 0.0696, 0.3108, 0.3965], ["O", "8j", 0.1849, 0.1899, 0.1422]], "relaxed_in": "r²SCAN", "starting_structure": "a calculated one from the Materials Project"}, "values": {"refractive_index_at_long_wavelengths": 1.74, "electronic_permittivity": 3.01, "refractive_index_at_589_nm": 1.75, "refractive_index_at_589_nm_by_polarisation": {"at 58° from a": 1.75, "along b": 1.76, "at 16° from c": 1.76}, "birefringence_at_long_wavelengths": 0.011, "birefringence_at_589_nm": 0.011, "abbe_number": 58, "onset_of_direct_absorption_at_1_per_μm_eV": 7.06, "onset_above_band_gap_eV": 0.28, "onset_of_direct_absorption_at_10_per_μm_eV": 7.21, "direct_absorption_at_589_nm_per_μm": 0, "efficiency_of_an_ideal_solar_cell_0.5_μm_thick_by_direct_absorption_percent": 0.0}, "ground_state": {"method": "r²SCAN", "program": "dft", "energy_above_hull_meV_per_atom": 0, "magnetic_order": "none"}, "notes_on_the_results": {"notes": ["Every transition is moved up by 1.21 eV, which makes the least direct gap 6.96 eV, as in HSE06. The band gap in HSE06 is 6.78 eV, and without phonons nothing is absorbed between the two.", "The transition across r²SCAN's least direct gap, at a point near k = (1, 0.3, −0.5), is weak: its Kane energy 2|p|²/m is 0.07 eV, as a mean over polarisations. The first transition at that point whose mean Kane energy is 1 eV or more lies 0.62 eV higher.", "Some polarisation reaches 1 per μm at 6.99 eV, and at 7.12 eV all of them do, a spread of 0.13 eV. The first polarisation lies nearly perpendicular to the bc plane and the last at 11° from c, 86° apart.", "Up to 14 eV, the mean ε₂, smoothed, has peaks of 3.1 at 7.9 eV and 3.5 at 12.7 eV."]}, "run_times": {"this_property": ["HSE06 single point with band energies (26 atoms, 18 k-points, bands at 4 k-points): 32 s on 16 vCPUs (AMD EPYC).", "r²SCAN single point with independent-particle optics, 2 runs (26 atoms, 48 k-points): 41 s (1 k-point for the optics, 72 empty bands) and 23 min (100 empty bands) on 4 vCPUs (AMD EPYC).", "Together these used 1.7 vCPU-hours."]}}